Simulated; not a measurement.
{"formula": "C18H33N3O5", "space_group": "P1", "property": "effective masses", "method": {"name": "r²SCAN+rVV10 without spin–orbit coupling or phonons, as the bare bands' conductivity masses, averaged over each edge's carriers at 300 K", "program": "The DFT code and BoltzTraP2 26.3.1"}, "notes": ["A carrier's mass is the harmonic mean over directions.", "The distance to the next band is the least at one k-point, among the states within 0.1 eV of the edge.", "A density-of-states mass gives the effective density of states at 300 K, and can lie under the conductivity mass where a band isn't parabolic.", "Values are capped at 50 mₑ. A heavier mass is only rough, and the interpolation's noise can make it far too light.", "Coordinates of k are in the reciprocal axes of the conventional cell.", "The remaining notes are on the crystal's structure and ground state.", "In a crystal of molecules, the gap in r²SCAN+rVV10 was typically 35 to 45% narrower than by G₀W₀ in our tests."], "values": {"electron_mass_mₑ": 7.7, "electron_masses_by_direction_mₑ": {"at 11° from a": 3.1, "at 12° from b": 20, "normal to the ab plane": 42}, "electron_density_of_states_mass_mₑ": 7.5, "effective_density_of_conduction_states_at_300_K_per_cm3": 5.1e+20, "conduction_bottom_at": "zone-boundary point k = (0, 0.5, 0)", "distance_to_the_next_conduction_band_eV": 0.01, "hole_mass_mₑ": 10, "hole_masses_by_direction_mₑ": {"at 6° from a": 3.7, "at 8° from the normal to the ac plane": 34, "normal to the ab plane": "over 50"}, "hole_density_of_states_mass_mₑ": 8.0, "effective_density_of_valence_states_at_300_K_per_cm3": 5.7e+20, "valence_top_at": "zone-boundary point k = (0, 0, 0.5)", "distance_to_the_next_valence_band_eV": 0.25}, "structure": {"cell": {"a": 4.761, "b": 5.784, "c": 19.513, "alpha": 84.29, "beta": 88.26, "gamma": 67.5}, "sites": [["C", "1a", 0, 0, 0], ["C", "1a", 0.0049, 0.7529, 0.0347], ["C", "1a", 0.0847, 0.716, 0.1108], ["C", "1a", 0.0723, 0.4723, 0.1435], ["C", "1a", 0.1182, 0.1113, 0.5433], ["C", "1a", 0.1277, 0.3344, 0.4958], ["C", "1a", 0.1488, 0.1458, 0.6188], ["C", "1a", 0.2048, 0.2363, 0.3059], ["C", "1a", 0.2939, 0.451, 0.8221], ["C", "1a", 0.2958, 0.6536, 0.766], ["C", "1a", 0.306, 0.2467, 0.3777], ["C", "1a", 0.3754, 0.5131, 0.8908], ["C", "1a", 0.4409, 0.0351, 0.2674], ["C", "1a", 0.4619, 0.7737, 0.2926], ["C", "1a", 0.5261, 0.1925, 0.8074], ["C", "1a", 0.8844, 0.5799, 0.5157], ["C", "1a", 0.9044, 0.3901, 0.6385], ["C", "1a", 0.916, 0.613, 0.5914], ["H", "1a", -0.0266, 0.4988, 0.9329], ["H", "1a", -0.0118, 0.212, 0.3071], ["H", "1a", 0.0664, 0.4459, 0.8258], ["H", "1a", 0.1347, 0.6299, 0.5989], ["H", "1a", 0.1386, 0.9854, 0.6518], ["H", "1a", 0.1199, 0.836, 0.7745], ["H", "1a", 0.167, 0.4202, 0.2784], ["H", "1a", 0.2125, 0.0224, 0.0098], ["H", "1a", 0.2563, 0.6037, 0.7157], ["H", "1a", 0.3079, 0.7232, 0.1175], ["H", "1a", 0.2963, 0.9387, 0.5284], ["H", "1a", 0.2347, 0.7682, 0.2944], ["H", "1a", 0.3526, 0.3428, 0.4994], ["H", "1a", 0.3731, 0.1509, 0.6276], ["H", "1a", 0.4802, 0.1454, 0.7571], ["H", "1a", 0.5225, 0.0437, 0.8462], ["H", "1a", 0.5156, 0.6725, 0.765], ["H", "1a", 0.5589, 0.7217, 0.3446], ["H", "1a", 0.5432, 0.3251, 0.1587], ["H", "1a", 0.6624, 0.0505, 0.2711], ["H", "1a", 0.6033, 0.6367, 0.2587], ["H", "1a", 0.7545, 0.1953, 0.8065], ["H", "1a", 0.6609, 0.5736, 0.5067], ["H", "1a", 0.68, 0.3805, 0.6339], ["H", "1a", 0.74, 0.7885, 0.6053], ["H", "1a", 0.7876, 0.733, 0.0275], ["H", "1a", 0.8122, 0.1566, 0.0196], ["H", "1a", 0.8966, 0.7384, 0.4819], ["H", "1a", 0.9675, 0.0107, 0.9444], ["H", "1a", 0.9002, 0.0944, 0.535], ["H", "1a", 0.9304, 0.4149, 0.6924], ["H", "1a", 0.9161, 0.8686, 0.1364], ["H", "1a", 0.8817, 0.2969, 0.4116], ["O", "1a", 0.2425, 0.539, 0.0074], ["O", "1a", 0.359, 0.0678, 0.195], ["O", "1a", 0.5722, 0.2152, 0.3904], ["O", "1a", 0.6113, 0.5495, 0.8987], ["O", "1a", 0.8316, 0.4388, 0.1495], ["N", "1a", 0.0851, 0.3018, 0.4246], ["N", "1a", 0.1762, 0.5163, 0.9406], ["N", "1a", 0.3416, 0.3005, 0.1656]], "relaxed_in": "r²SCAN+rVV10", "starting_structure": "a measured one from the Crystallography Open Database"}, "ground_state": {"method": "r²SCAN+rVV10", "program": "dft", "energy_above_hull_meV_per_atom": 161, "magnetic_order": "none"}, "notes_on_the_results": {"notes": ["Holes, whose edge lies at the zone-boundary point k = (0, 0, 0.5): 3.68 mₑ at 6° from a, 34.0 at 8° from the normal to the ac plane and 35000 normal to the ab plane, with a harmonic mean of 9.96. Their density-of-states mass, with all bands and valleys, is 8.01 mₑ. At the edge's own wavevector, the next band lies 0.25 eV lower. Among the states within 0.1 eV of the edge, that vertical distance is no smaller.", "The remaining notes are on the crystal's structure and ground state.", "Its volume ends 7% smaller than in the measured structure from which it began. The calculation leaves out thermal and zero-point expansion."], "on_the_method": {"known_error": "We have no test on crystals of molecules or on bands as narrow as its electrons' and holes', whose masses depend strongly on the functional, and whose real carriers often hop as small polarons."}}, "run_times": {"this_property": ["r²SCAN+rVV10 single point with band energies, 5 runs (59 atoms, 20 k-points): from 12 s (bands at 1 k-point) to 80 s (bands at 320 k-points) on 16 vCPUs (AMD EPYC), summing to 4.0 min.", "BoltzTraP2, band interpolation and Boltzmann transport (59 atoms, 8 bands, 266 irreducible k-points): 4 s on 4 vCPUs (AMD EPYC).", "Together these used 64 vCPU-minutes."]}}